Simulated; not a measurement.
{"fragment": "C", "formula": "C", "face": "Al₃Ti(110)", "about": "Part of a network of reactions for the thermal atomic layer deposition of Al3Ti on itself. The slab was cut from the crystal at rev-vdW-DF2's lattice (a = 3.833, c = 8.610 Å), and is 8.1 Å thick, with its lowest 57% of atoms held and Al outermost. In rev-vdW-DF2 it had the lowest surface energy of 23 endings of 9 low-index faces that aren't polar, each in its smallest cell, at chemical potentials midway between those of the film's equilibria with its two neighbouring solids. In rev-vdW-DF2's tests of this slab with Cl, CO and an adatom, a finer k-mesh than the energies' moved an energy of adsorption by up to 0.03 eV (1.9%), a wider cell (where the site was the same) by 0.007 eV (0.5%), and more held layers by 0.07 eV (4.5%), where the percentages are of those energies' mean size.", "method": "Plane-wave PAW DFT. rev-vdW-DF2 made the structures and vibrations, from starts that learned potentials proposed, and r²SCAN+rVV10, optB88-vdW and RPBE are single points on those structures. optB88-vdW is close kin to rev-vdW-DF2, so their agreement shows little, and RPBE has no dispersion, so it binds large fragments too weakly. A star marks what is adsorbed. Each fragment is alone in its cell on a clean face, where a film that grows is crowded and rough. Energies are electronic, with no zero-point energy unless they say so. The slab is Al66Ti18, with its lowest 48 atoms held, in a cell of 1.40 nm² by 22.5 Å, with a dipole correction. Its k-mesh is 2×2 shifted for structures and 3×3 shifted for energies, which are extrapolated from a Gaussian smearing of 0.2 eV. Each energy had a search for lower electronic states. rev-vdW-DF2's also tested for a magnet, and the other methods have spin only where it found one. Free molecules and solids were relaxed in rev-vdW-DF2 too, in cells and meshes of their own, and each method has one cutoff for them and the slab. Atoms count as bonded within 1.22 times the sum of their covalent radii plus 0.1 Å, and hollows of different stacking aren't told apart. Wavenumbers are with the slab held still, so by the reduced mass the stretch of a bond to one of its atoms is too low, by up to about half where that atom is much the lighter.", "search": "The learned potential PET-MAD relaxed 32 starts, which were made by docking it at random sites. Another learned potential relaxed 48 more starts. DFT relaxed 2 of the proposed structures.", "known_errors": ["Against 9 binding energies of H, O and small molecules on Ru, Rh and Ir, derived from measurements, the mean absolute error was 0.33 eV (29% of the mean size) in rev-vdW-DF2, 0.49 (43%) in r²SCAN+rVV10, 0.33 (29%) in optB88-vdW and 0.29 (25%) in RPBE. In rev-vdW-DF2, all of them were too strong. RPBE's error is mostly that of NH₃ and two alkanes, which it binds too weakly or not at all. In rev-vdW-DF2, 7 differences between them of over 0.2 eV (0.61 on average) were 25% off, and 100% had the right sign. So rev-vdW-DF2 missed our pass mark (0.2 eV and 25%, with differences under 50% off and 85% right in sign). Trends between faces are barely tested. No measured case had a halogen, a precursor or a large ligand, or was on Mo or a compound.", "A random 75 early fragments were searched again, about three times as hard and from another seed. In rev-vdW-DF2 that found a state over 0.1 eV lower (3% of a mean formation energy) in 6 of them, by at most 0.8 eV. The larger ones among them had had about 50 to 65 starts on PET-MAD, where later ones have 112."], "formation_energy_eV": {"reaction": "CH4(g) → C* + 2 H2(g)", "rev-vdW-DF2": 2.13, "r²SCAN+rVV10": 2.34, "optB88-vdW": 2.05, "RPBE": 2.52, "range": "0.47 eV, 21% of their mean size (0.29 eV without RPBE)", "signs": "agree"}, "in_rev-vdW-DF2": {"bonded": "C to 3 Al and 1 Ti", "bonds_to_the_slab_Å": {"C1–Ti(s)": [1.96], "C1–Al(s)": [2.02, 2.02, 2.02]}, "bader_charge_e": -2.43, "work_function_eV": {"clean": 4.3, "with_it": 4.31}, "d_band_centre_of_the_bonded_atoms_when_clean_eV": 1.23, "largest_move_of_a_slab_atom_Å": 0.21, "wavenumbers_cm-1": "426 525 540", "poses_and_their_eV_above_it_on_the_structures_mesh": [["C to 3 Al and 1 Ti", 0.0], ["C to 2 Al and 1 Ti", 0.09]], "structure_Å": "C1 0.00 0.00 0.13; Ti(s) 1.36 0.00 -1.28; Al(s) -1.47 0.00 -1.24; Al(s) 0.00 -2.02 0.15; Al(s) 0.00 2.02 0.16"}, "run_times": ["a search for a fragment's poses with the learned potential PET-MAD (85 atoms): 56 s on 16 vCPUs (AMD EPYC).", "relaxations with a learned potential, and not DFT (85 atoms): 3 s on one shared H100.", "rev-vdW-DF2 relaxation of a slab, 3 runs (84 to 85 atoms): 22 to 35 s each on 16 vCPUs (AMD EPYC).", "rev-vdW-DF2 single point on a slab, with a search for lower electronic states, 4 runs (84 to 85 atoms): 23 to 285 s each on 16 vCPUs (AMD EPYC).", "r²SCAN+rVV10 single point on a slab, with a search for lower electronic states, 2 runs (84 to 85 atoms): 110 to 178 s each on 16 vCPUs (AMD EPYC).", "optB88-vdW single point on a slab, with a search for lower electronic states, 2 runs (84 to 85 atoms): 43 to 112 s each on 16 vCPUs (AMD EPYC, Intel Xeon).", "RPBE single point on a slab, with a search for lower electronic states, 2 runs (84 to 85 atoms): 28 to 31 s each on 16 vCPUs (AMD EPYC).", "rev-vdW-DF2 force constants of an adsorbate by finite differences in the DFT code (85 atoms): 70 s on 16 vCPUs (AMD EPYC)."]}